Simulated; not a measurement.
{"formula": "Ca11Mn2N10", "space_group": "Cm", "property": "orbital make-up of the electronic states", "method": {"name": "r²SCAN, with Löwdin's projections of the states", "program": "our DFT code", "known_error": "In our tests on 61 crystals, our DFT code and VASP agreed within 0.05 eV on a centre and 1 point on a share nine times in ten, but another choice of orbitals often changes a share by 10 to 60% of itself, and typically moves a centre by 0.1 eV, or by 0.3 for an early metal's d and 0.7 for a metal's p."}, "notes": ["Our DFT code projects the states on free atoms' orbitals, made orthogonal by Löwdin's method, and our own script averages over energy, so counts and shares are approximate.", "A shell's centre is the mean energy of the middle 80% of its filled states, over all its element's atoms, and its marks are the means around their 10% and 90% points. Its count includes its share of the bonds, so a formally empty shell has one too.", "What a shell has below the lowest energy that is counted, as in the 2s bands of N, O and F, is left out, so its count can be short.", "Energies are from the valence-band top, and states are counted down to −12 eV. A shell may have gaps between its marks, so its centre is a mean and needn't be a level. Weight in a distant band can pull a mark far out, and the centre too.", "The shares of the highest filled and the lowest empty state are means over any states that are degenerate with them. Those within 0.3 eV can differ, since a flatter band nearby can outweigh that state.", "The rest of the states lies in shells that aren't named, such as most elements' outer s, or in no orbital, as between the atoms. Most metals' empty p shells aren't projected on, so their neighbours' counts and shares take in part of that weight.", "The empty d shell of Ca is projected on for the shares, and not for the counts.", "The d shell of Ca is wide enough to take in part of the neighbours' states, so its weight in the filled states can be too high.", "The remaining notes are on the crystal's structure and ground state.", "r²SCAN can choose the wrong magnetic order, or give one to a crystal that really has none."], "caution": "The crystal's structure or ground state is in some doubt; see the notes after the results.", "structure": {"cell": {"a": 6.327, "b": 10.416, "c": 12.293, "beta": 93.53}, "sites": [["Ca", "2a", 0, 0, 0], ["Ca", "2a", 0.2025, 0, 0.3627], ["Ca", "2a", 0.4202, 0, 0.6184], ["Ca", "4b", 0.017, 0.1951, 0.6103], ["Ca", "4b", 0.1007, 0.3066, 0.3794], ["Ca", "4b", 0.4097, 0.2154, 0.8655], ["Ca", "4b", 0.4544, 0.1965, 0.1186], ["Mn", "2a", 0.7884, 0, 0.2407], ["Mn", "2a", 0.8301, 0, 0.7476], ["N", "2a", 0.0878, 0, 0.7282], ["N", "2a", 0.5148, 0, 0.2555], ["N", "4b", 0.1637, 0.1965, 0.9957], ["N", "4b", 0.1873, 0.3577, 0.7296], ["N", "4b", 0.3073, 0.166, 0.494], ["N", "4b", 0.4088, 0.3575, 0.2641]], "relaxed_in": "r²SCAN", "starting_structure": "a calculated one from the Alexandria database"}, "values": {"filled_shells": {"Mn 3d": {"electrons_per_atom": 5.3, "centre_eV": -3.29, "lower_mark_eV": -4.9, "upper_mark_eV": -0.6}, "N 2p": {"electrons_per_atom": 4.6, "centre_eV": -2.41, "lower_mark_eV": -4.4, "upper_mark_eV": -0.9}}, "shares_within_0.3_eV_of_the_valence_band_top_percent": {"N 2p": 46, "Mn 3d": 41, "Ca 3d": 10, "the rest": 3}, "shares_within_0.3_eV_of_the_conduction_band_bottom_percent": {"Mn 3d": 49, "N 2p": 36, "Ca 3d": 12, "the rest": 4}, "shares_of_the_highest_filled_state_percent": {"N 2p": 58, "Mn 3d": 30, "Ca 3d": 10, "the rest": 3}, "shares_of_the_lowest_empty_state_percent": {"Mn 3d": 47, "N 2p": 33, "Ca 3d": 16, "the rest": 4}, "other_spins_edge_below_the_valence_band_top_eV": 0.31, "other_spins_edge_above_the_conduction_band_bottom_eV": 0.59, "top_and_bottom_have_opposite_spins": false}, "ground_state": {"method": "r²SCAN", "program": "our DFT code", "energy_above_hull_meV_per_atom": 79, "magnetic_order": "ferromagnetic", "kind_of_order_is_decided_in_this_method": false}, "notes_on_the_results": {"notes": ["The remaining notes are on the crystal's structure and ground state.", "The magnetic order is undecided, since the lowest states are too close to rank with confidence.", "Without a U, the gap in r²SCAN of a compound with moments on an open d shell can be several times too narrow."]}, "run_times": {"this_property": ["Our DFT code, r²SCAN single point with density of states, 2 runs (23 atoms, 108 k-points, 500-point k-mesh for the density of states, spin-polarised): 4.8 to 5.1 min each on 16 vCPUs (AMD EPYC).", "Of these, the runs added for the analysis of the shells (methods run: r²SCAN) used 78 vCPU-minutes.", "Of these, the runs added for the analysis of the band edges (methods run: r²SCAN) used 81 vCPU-minutes.", "A calculation may also rest on runs that weren't added for it."]}}